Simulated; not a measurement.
{"material": "amorphous La₈₂Hf₁₈ oxide", "nominal_atomic_percent": {"Hf": 6.95, "La": 31.66, "O": 61.39}, "how_its_cells_were_made": "The learned potential PET-MAD-S 1.6 cooled 6 melts of about 101 atoms (starting temperature 3500 to 4000 K) at 81 to 260 K/ps, with its pressure corrected to DFT's, to 45% of their starting temperature, and then to 300 K in a few ps. VASP, in r²SCAN+rVV10 without spin, then relaxed each glass's atoms and volume at 0 K. Springs kept the hot anions from pairing. So fast a quench leaves more disorder than a real glass has, and the composition may really crystallise or unmix.", "cells": 6, "density": {"method": "The volume that VASP's r²SCAN+rVV10 gave after the learned potential's quench.", "known_error": "It was 4% from the measured density (root mean square) in 45 oxide glasses and dense films.", "g_per_cm3": 6.75}, "thermal_conductivity": {"method": "Calculated by the harmonic theory of Allen and Feldman, in r²SCAN+rVV10 without spin, by our plane-wave PAW DFT code. That relaxed each cell's atoms again at its volume, to 0.003 eV/Å, and found its force constants by perturbation theory, at 500 eV and Γ. They were interpolated to 4×4×4 wavevectors, with the long-ranged forces of the Born charges. A mode's diffusivity sums its couplings to the others by the heat flux, and we gave that sum's delta function a Gaussian's standard deviation of 0.8 to 0.84 meV, which is four spacings of the lower half of the modes. The modes have Bose–Einstein statistics, and the structure is frozen at every temperature. Anharmonicity, the long free paths of sound waves, any electrons' heat and a film's interfaces are left out.", "known_error": "It usually reads low, and it failed its check on films. For about 55 bulk oxide glasses at room temperature, it gave a median 0.8 of the measured value, and 0.65 to 1.1 for eight in ten. About a quarter of those were measured as diffusivities, which we multiplied by our own heat capacities. For 19 oxide and nitride films the median was 0.8 too, but that range was 0.5 to 1.6, and it predicted the changes between one laboratory's films no better than assuming none. In–Zn and In–Ga–Zn oxides read 0.45 to 0.75, and no oxide of Hf or Zr could be checked. Other temperatures are nearly unchecked, and the cold values can be much lower still, as Si₃N₄'s was at 100 K.", "numerical_tests": "In tests on three to fourteen oxide cells each, other k-points, a higher cutoff or HSE06 moved the value at 300 K by under 2%. Twice the atoms moved Al₂O₃'s by 2%, and SiO₂'s by −1 ± 8%. VASP's force constants, with our own sum, agreed within 3% in two cells.", "cautions": ["Some of these results are doubtful; see the notes after them."], "at_300_k_w_per_m_k": 0.741, "its_standard_error_over_the_cells": 0.01, "by_cell_at_300_k_w_per_m_k": {"1": 0.717, "2": 0.702, "3": 0.767, "4": 0.774, "5": 0.743, "6": 0.739}, "thermal_diffusivity_at_300_k_mm2_per_s": 0.345, "by_temperature_w_per_m_k": {"100 K": 0.441, "150 K": 0.57, "200 K": 0.653, "250 K": 0.706, "300 K": 0.741, "400 K": 0.781, "500 K": 0.802, "600 K": 0.814}, "notes_on_the_results": {"cautions": ["In cell 6, the Bragg reflections are near or over our limit for a glass, so there may be some crystalline order.", "In cells 1 and 3, some interpolated modes away from Γ are imaginary, and are left out."]}}, "minimum_thermal_conductivity": {"method": "Cahill and Pohl's formula, for comparison, with the speeds of sound from Voigt's averages of VASP's r²SCAN+rVV10 elastic constants. For those a learned potential proposed how the ions follow a strain.", "known_error": "For about 75 oxides and nitrides, the value at 300 K was a median 1.0 times the measured one, and 0.7 to 1.6 for eight in ten. Such cells' Young's moduli average about a fifth under the measured ones, so the speeds are probably a tenth low.", "longitudinal_and_transverse_speeds_km_per_s": [4.37, 2.19], "at_300_k_w_per_m_k": 0.7, "at_high_temperature_w_per_m_k": 0.76}, "thermodynamics": {"method": "Our harmonic sums over the same r²SCAN+rVV10 modes of our DFT code, at constant volume.", "known_error": "They weren't checked against measurements. They leave out anharmonicity, expansion, the glass transition and the configurational entropy.", "heat_capacity_j_per_g_k": {"100 K": 0.162, "150 K": 0.227, "200 K": 0.27, "250 K": 0.299, "300 K": 0.318, "400 K": 0.341, "500 K": 0.353, "600 K": 0.359}, "vibrational_entropy_at_300_k_j_per_k_and_mole_of_atoms": 25.9, "zero_point_energy_mev_per_atom": 50.7}, "vibrations": {"method": "Our sums over the same harmonic r²SCAN+rVV10 modes and Allen–Feldman diffusivities of our DFT code, with the cells pooled. A participation ratio is 1 where all atoms share a mode's energy equally.", "known_error": "They weren't checked against measurements. In four cells of various glasses, VASP's wavenumbers agreed within about 5 cm⁻¹ (root mean square). So small a cell describes the lowest band poorly, and overstates a localised mode's participation ratio.", "columns": ["per cent of the modes", "their mean diffusivity in mm²/s", "per cent of the conductivity at 300 K", "their mean participation ratio at Γ", "per cent of the infrared intensity at Γ, by the Born charges of every cell"], "by_wavenumber_per_cm": {"0 to 50": [3.4, 0.74, 8.5, 0.24, 0.3], "50 to 100": [12.2, 0.487, 20.2, 0.28, 1.7], "100 to 150": [13.1, 0.416, 18.2, 0.32, 4.5], "150 to 200": [11.4, 0.313, 11.6, 0.38, 9.5], "200 to 250": [9.8, 0.239, 7.3, 0.38, 17.4], "250 to 300": [10.4, 0.281, 8.7, 0.35, 28.4], "300 to 350": [9.9, 0.3, 8.4, 0.34, 18.2], "350 to 400": [7.7, 0.267, 5.4, 0.31, 6.6], "400 to 450": [5.3, 0.227, 2.9, 0.27, 3.8], "450 to 500": [4.9, 0.27, 3.0, 0.3, 3.0], "500 to 550": [5.1, 0.313, 3.3, 0.29, 3.2], "550 to 600": [3.4, 0.269, 1.7, 0.21, 1.8], "600 to 650": [1.2, 0.236, 0.5, 0.12, 0.9], "650 to 700": [1.4, 0.033, 0.1, 0.08, 0.5], "700 to 750": [0.6, 0.005, 0.0, 0.04, 0.3]}}, "dielectric_response": {"method": "Perturbation theory in r²SCAN+rVV10 by our DFT code, on a shifted 2×2×2 mesh, with the ions' part from the harmonic modes at Γ. One soft mode can dominate that part in a cell, so these are medians over every cell.", "known_error": "These weren't themselves checked against measurements. In 356 oxide cells both constants were a median 2% above those of a method in VASP, whose static constant erred by about 25% against measured oxides. That one was 1.6 to 1.8 times too high for five of nine films with much La or Zr, and only 0.4 to 0.6 of the four highest measured constants, those of Nb₂O₅, SrTa₂O₆, LaLuO₃ and a bismuth borate.", "electronic_dielectric_constant": 4.31, "static_dielectric_constant": 26.3, "mean_born_charges_e": {"Hf": 4.71, "La": 4.09, "O": -2.65}}, "notes_on_the_results": {"remarks": ["2 of the 6 melts showed Bragg peaks at first, and ended amorphous only when cooled again, faster."]}, "run_times": ["r²SCAN+rVV10 relaxation, perturbation theory with a field and Allen–Feldman sums in our DFT code, 6 runs (101 atoms): 809 to 988 s each on 16 vCPUs (AMD EPYC)."]}